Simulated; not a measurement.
{"formula": "NaHg2I5", "space_group": "P1", "property": "orbital make-up of the electronic states", "method": {"name": "r²SCAN+rVV10, with Löwdin's projections of the states", "program": "our DFT code", "known_error": "In our tests on 61 crystals, our DFT code and VASP agreed within 0.05 eV on a centre and 1 point on a share nine times in ten, but another choice of orbitals often changes a share by 10 to 60% of itself, and typically moves a centre by 0.1 eV, or by 0.3 for an early metal's d and 0.7 for a metal's p."}, "notes": ["Our DFT code projects the states on free atoms' orbitals, made orthogonal by Löwdin's method, and our own script averages over energy, so counts and shares are approximate.", "A shell's centre is the mean energy of the middle 80% of its filled states, over all its element's atoms, and its marks are the means around their 10% and 90% points. Its count includes its share of the bonds, so a formally empty shell has one too.", "Energies are from the valence-band top, and states are counted down to −17 eV. A shell may have gaps between its marks, so its centre is a mean and needn't be a level. Weight in a distant band can pull a mark far out, and the centre too.", "The shares of the highest filled and the lowest empty state are means over any states that are degenerate with them. Those within 0.3 eV can differ, since a flatter band nearby can outweigh that state.", "These states are calculated without spin–orbit coupling, which would split Hg 5d and I 5p.", "The remaining notes are on the crystal's structure and ground state.", "The gap of a halide in r²SCAN+rVV10 is typically 25 to 35% too narrow, by our tests.", "With spin–orbit coupling a gap in r²SCAN+rVV10 is usually too narrow, so it needn't be nearer the real one than the gap without."], "caution": "Some of these results are doubtful; see the notes after them.", "structure": {"cell": {"a": 6.301, "b": 7.615, "c": 7.722, "alpha": 80.69, "beta": 68.72, "gamma": 66.56}, "sites": [["Na", "1a", 0, 0, 0], ["Hg", "1a", 0.4003, 0.1738, 0.3209], ["Hg", "1a", 0.5963, 0.5953, 0.5157], ["I", "1a", 0.206, 0.61, 0.8211], ["I", "1a", 0.4812, 0.0208, -0.0081], ["I", "1a", 0.635, 0.4493, 0.1854], ["I", "1a", 0.8163, 0.8667, 0.431], ["I", "1a", 0.9894, 0.2504, 0.6248]], "relaxed_in": "r²SCAN+rVV10", "starting_structure": "a calculated one from the Alexandria database"}, "values": {"filled_shells": {"Hg 5d": {"electrons_per_atom": 10.0, "centre_eV": -6.29, "lower_mark_eV": -6.6, "upper_mark_eV": -5.6}, "I 5p": {"electrons_per_atom": 5.5, "centre_eV": -1.49, "lower_mark_eV": -3.7, "upper_mark_eV": -0.4}}, "shares_within_0.3_eV_of_the_valence_band_top_percent": {"I 5p": 97, "Hg 5d": 2, "the rest": 1}, "shares_within_0.3_eV_of_the_conduction_band_bottom_percent": {"I 5p": 42, "Hg 5d": 1, "the rest": 58}, "shares_of_the_highest_filled_state_percent": {"I 5p": 95, "Hg 5d": 4, "the rest": 1}, "shares_of_the_lowest_empty_state_percent": {"I 5p": 36, "Hg 5d": 1, "the rest": 63}}, "ground_state": {"method": "r²SCAN+rVV10", "program": "our DFT code", "energy_above_hull_meV_per_atom": 46, "magnetic_order": "none"}, "notes_on_the_results": {"notes": ["The rest of the states lies in shells that aren't named, such as most elements' outer s, or in no orbital, as between the atoms. At the conduction-band bottom it is so large that the named shells are a poor description. Most metals' empty p shells aren't projected on, so their neighbours' counts and shares take in part of that weight."]}, "run_times": {"this_property": ["Our DFT code, r²SCAN+rVV10 single point with density of states (8 atoms, 80 k-points, 640-point k-mesh for the density of states): 1.8 min on 16 vCPUs (Intel Xeon)."]}}